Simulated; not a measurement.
{"formula": "Ca2Sb", "space_group": "I4/mmm", "property": "point defect", "of": {"defect": "interstitial H"}, "method": {"name": "HSE06 supercell at one k-point, with the atoms held where r²SCAN+rVV10 left them after a search in PBEsol, and corrected for its size", "program": "VASP 6.6.1, with our DFT code for the band gap and the permittivities, and pydefect 0.10.1 for the correction", "known_error": "Hydrogen's levels were 0.09 eV from measured ones on average in eight semiconductors; those tests had no host whose gap r²SCAN closes."}, "notes": ["Charges from +1 to −1 were calculated, in a supercell of 48 atoms whose images lie 9.5 Å apart. There, at one mean-value k-point, away from Γ, VASP relaxed twelve defect structures with PBEsol, and then, with r²SCAN+rVV10, the best at each charge that the defect held. A relaxation stops, often at its first step in the second functional, once it is predicted to gain under 4 meV more in the first or 8 meV in the second, and that gain is counted. One that runs out of steps may have up to 50 meV left. The size correction (after Kumagai and Oba) uses a static permittivity of 17 to 20 by axis, from our DFT code's perturbation theory with r²SCAN. That functional gives this crystal a direct gap of only 0.19 eV, so the permittivity is a rough one, from a coarse k-mesh that avoids the points of high symmetry.", "Only its likeliest places were calculated, so a lower one may have been missed. Only the nearest neighbours are listed, so longer bonds may be left out."], "caution": "Some of these results are doubtful; see the notes after them.", "values": {"host_band_gap_eV": 0.43}, "structure": {"cell": {"a": 4.74, "c": 16.645}, "sites": [["Ca", "4c", 0, 0.5, 0], ["Ca", "4e", 0, 0, 0.1752], ["Sb", "4e", 0, 0, 0.3644]], "relaxed_in": "r²SCAN+rVV10", "starting_structure": "a calculated one from the Materials Project"}, "ground_state": {"method": "r²SCAN+rVV10", "program": "our DFT code", "energy_above_hull_meV_per_atom": 0, "magnetic_order": "none"}, "notes_on_the_results": {"notes": ["VASP then ran HSE06 on three of the defect's structures and on the perfect cell, with the atoms held. Those are the states that were stable in r²SCAN or might become so, and the hybrid hasn't tested any other charge. The valence-band top is the perfect cell's highest level, moved by r²SCAN's step from its k-point to the true top, and the gap of 0.4 eV is HSE06's by our DFT code. Spin–orbit coupling is left out, and may narrow that gap by up to a few tenths of an eV.", "A carrier that is widely spread in r²SCAN isn't shown to be localised in the hybrid. In so small a cell its exchange with itself and the size correction then make its level too deep, so that isn't settled.", "As the Fermi level rises through the gap, the defect's charge goes from +1 to 0. (+1/0) isn't settled, and came out 0.38 eV above the valence-band top and 0.05 eV below the conduction-band bottom. No negative state was found to be stable in the gap (though the crossing (0/−1) lies only 0.40 eV inside the conduction band).", "Counting from the valence-band top, the study from r²SCAN+rVV10's energies, in the same gap, has (+1/0) not settled.", "At a charge of +1, it has 5 Ca at 2.42 to 2.75 Å. At a charge of 0, with one unpaired electron, it has 5 Ca at 2.40 Å.", "Not every starting structure settled in the search for a distortion that traps an electron at a charge of +1, so a lower state at a charge of 0 may have been missed.", "The remaining notes are on the crystal's structure and ground state.", "In r²SCAN+rVV10, a gap as narrow as this crystal's is often half the real one, or less."]}, "run_times": {"this_property": ["Our DFT code, r²SCAN single point, 2 runs (6 atoms): 4 s (75 k-points) and 7 s (243 k-points) on 4 vCPUs (AMD EPYC).", "Our DFT code, r²SCAN single point with band energies, 2 runs (6 atoms, 147 k-points): 8 s (bands at 10 k-points) and 9 s (bands at 67 k-points) on 4 vCPUs (AMD EPYC).", "Our DFT code, HSE06 single point with band energies, 2 runs (6 atoms, 72 k-points): 44 s (bands at 2 k-points) and 61 s (bands at 3 k-points) on 16 vCPUs (Intel Xeon).", "Our DFT code, r²SCAN single point with band energies (6 atoms, 147 k-points, bands at 4 k-points): 11 s on 4 vCPUs (Intel Xeon).", "Our DFT code, r²SCAN DFPT permittivity and Born charges with their ground state (6 atoms, 75 k-points): 7.8 min on 4 vCPUs (Intel Xeon).", "Our DFT code, r²SCAN DFPT Γ-point phonons with their ground state (6 atoms, 75 k-points): 21 min on 4 vCPUs (Intel Xeon).", "pydefect, finite-size charge corrections, 14 runs: 2 to 3 s each on 4 vCPUs, summing to 37 s.", "Its runs, timed or not, include those on the perfect crystal, and the semilocal search for the defect's structures."]}}